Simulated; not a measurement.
{"material": "amorphous Ti₆₇Si₁₃Y₁₃Ta₇ oxide", "family": "amorphous high-κ oxides", "design": {"base": "Ti", "second": "Ta", "second_percent": 7, "third": "Si", "third_percent": 13, "fourth": "Y", "fourth_percent": 13, "nitrogen": 0}, "nominal_atomic_percent": {"O": 66.33, "Si": 4.38, "Ta": 2.36, "Ti": 22.56, "Y": 4.38}, "method": "One cell of this glass, which learned potentials quenched from the melt and DFT then relaxed. One cell's values scatter about the glass's. Springs kept the hot anions from pairing. So fast a quench leaves more disorder than a real glass has, and the composition may really crystallise or unmix. VASP then calculated the cells in r²SCAN+rVV10 at one k-point, without spin. A cell counts as relaxed if no force is over 0.15 eV/Å. A learned potential proposes how the ions follow a strain or a field, and directions in which it slides are pinned. That can leave one cell's modulus a fifth too high. The moduli are Voigt's averages, an upper bound. Neighbours are counted within 1.32 times the cation's usual distance to its three nearest anions, and their means are over the cations. The mean bond length averages each kind of bond's median. The formation energy is from the elements' crystals and molecules, whose runs had their own cutoff and k-meshes, with no correction. The electrons' responses are plain r²SCAN's. The spectrum is of independent electrons on a finer mesh, with the empty bands raised by HSE06's shift. Tauc's line is fitted where α is 30,000 to 200,000 per cm, and no gap is given where it ends well below the cells' lowest transitions. The index is at 633 nm, from ε∞ in a finite field, with that spectrum's dispersion.", "check_against_measurements": {"summary": "Against measurements on dense films and bulk glasses of oxides and oxynitrides, this method's mean error, and its root-mean-square error in a change, were: density 1% low and 5% (45 cases); Young's modulus 18% low and 21% (29 cases); index 1% high and 3% (34 cases); dielectric constant κ 3% low and 37% (76 cases); Tauc gap 13% low and 23% (31 cases, and 1 with no value). Over amorphous materials of all sorts, they were 1% high and 2% for 50 bond lengths, and 1% high and 13% for 53 coordination numbers. No formation energy or thermal conductivity was compared.", "properties": {"density": {"bar": "met", "least_change_taken_as_resolved": "12%"}, "Young's modulus": {"bar": "missed, with an error in a change of 21% (23% among films), against a bar of 11% and 64% for predicting no change", "least_change_taken_as_resolved": "26%"}, "refractive index": {"bar": "missed, with an error in a change of 4.1% among films, against a bar of 3.5% and 19% for predicting no change", "least_change_taken_as_resolved": "7%"}, "dielectric constant κ": {"bar": "missed, with an error in a change of 37% (45% among films), against a bar of 15% and 90% for predicting no change", "least_change_taken_as_resolved": "57%"}, "Tauc gap": {"bar": "missed, with an error in a change of 23%, against a bar of 9% and 39% for predicting no change", "least_change_taken_as_resolved": "26%"}, "mean bond length": {"bar": "missed, with an error in a change of 2.7% among films, against a bar of 2% and 22% for predicting no change", "least_change_taken_as_resolved": "4%"}, "mean coordination number": {"bar": "missed, with an error in a change of 13% (15% among films), against a bar of 10% and 69% for predicting no change", "least_change_taken_as_resolved": "17%"}}}, "atoms_in_the_cell": {"O": 65, "Si": 4, "Ta": 2, "Ti": 23, "Y": 4}, "density_g_per_cm3": 4.052, "youngs_modulus_gpa": 78.31, "mean_coordination": 5.303, "mean_bond_length_angstrom": 1.964, "formation_energy_ev_per_atom": -3.297, "static_dielectric_constant": 17.916, "refractive_index": 2.155, "tauc_gap_ev": 4.36, "bulk_modulus_gpa": 64.986, "shear_modulus_gpa": 30.139, "electronic_dielectric_constant": 4.419, "hse06_gap_between_levels_at_gamma_ev": 4.228, "failures": [], "structure_from_the_learned_potential": {"cubic_cell_side_angstrom": 10.691, "positions_angstrom": {"O": [[10.476, 5.477, 6.744], [10.391, 2.725, 7.009], [1.623, 4.994, 1.149], [1.465, 7.706, 10.044], [3.575, 9.273, 8.405], [8.525, 9.074, 9.575], [3.394, 7.286, 1.392], [6.511, 2.717, 6.922], [8.372, 7.563, 3.313], [6.46, 7.8, 7.675], [7.54, 5.256, 7.865], [7.161, 8.152, 0.803], [5.229, 3.897, 3.02], [3.922, 2.825, 5.107], [1.276, 2.461, 4.776], [10.294, 0.511, 3.736], [4.074, 5.925, 8.279], [8.71, 3.206, 9.402], [8.855, 8.147, 6.933], [9.876, 6.968, 0.98], [5.638, 0.098, 6.383], [8.182, 0.94, 10.408], [2.854, 10.438, 6.137], [4.244, 1.547, 9.061], [7.894, 9.962, 4.469], [7.624, 10.372, 2.066], [5.519, 3.724, 9.327], [8.714, 1.83, 5.2], [6.89, 3.293, 0.755], [9.023, 1.874, 2.199], [5.256, 9.114, 2.11], [8.119, 5.963, 5.342], [10.093, 4.094, 1.033], [7.904, 4.966, 2.802], [4.122, 8.037, 6.205], [6.576, 1.653, 4.133], [10.162, 5.607, 3.706], [5.226, 5.597, 0.705], [1.103, 7.197, 2.709], [4.8, 7.781, 10.043], [3.207, 3.405, 0.018], [2.286, 4.949, 4.628], [8.155, 0.325, 7.459], [4.347, 0.249, 3.835], [5.488, 0.427, 0.371], [9.787, 6.811, 8.958], [2.578, 9.521, 2.525], [0.967, 8.802, 5.153], [3.19, 7.373, 4.002], [5.212, 5.509, 5.721], [4.318, 1.785, 1.888], [0.976, 2.968, 9.252], [1.227, 7.694, 7.416], [1.517, 2.026, 1.857], [0.316, 10.018, 1.039], [0.081, 0.218, 6.616], [6.229, 9.935, 9.08], [7.718, 5.723, 10.504], [10.451, 1.769, 0.204], [3.139, 10.32, 0.163], [2.403, 3.69, 6.891], [5.846, 8.599, 4.617], [0.842, 10.272, 8.95], [5.798, 6.611, 2.928], [1.37, 5.476, 8.921]], "Si": [[0.721, 6.959, 8.769], [2.421, 3.49, 5.216], [2.534, 7.917, 2.595], [8.572, 6.027, 3.809]], "Ta": [[4.928, 6.912, 4.606], [4.658, 7.686, 8.052]], "Ti": [[8.807, 6.294, 7.01], [8.278, 0.806, 3.59], [7.295, 4.338, 9.367], [5.362, 7.481, 1.043], [0.124, 5.748, 1.905], [4.75, 2.488, 10.577], [4.08, 10.526, 1.942], [1.477, 9.553, 10.403], [1.348, 9.514, 6.662], [7.139, 8.878, 3.177], [4.419, 9.934, 5.44], [1.174, 3.2, 0.464], [10.534, 1.52, 5.414], [4.497, 10.501, 9.446], [7.226, 10.244, 0.112], [0.785, 3.995, 7.757], [4.902, 2.165, 3.632], [7.745, 9.241, 7.906], [0.1, 0.899, 1.937], [7.092, 1.295, 6.195], [6.315, 4.727, 1.941], [8.785, 2.77, 0.613], [8.619, 7.278, 10.479]], "Y": [[1.023, 6.639, 5.084], [3.18, 5.752, 10.429], [4.739, 3.96, 7.182], [9.966, 1.25, 8.691]]}}, "structure_relaxed_by_dft": {"cubic_cell_side_angstrom": 10.677, "positions_angstrom": {"O": [[10.44, 5.465, 6.743], [10.378, 2.695, 7.002], [1.63, 4.989, 1.147], [1.462, 7.692, 10.037], [3.583, 9.254, 8.386], [8.512, 9.068, 9.561], [3.393, 7.297, 1.386], [6.502, 2.721, 6.945], [8.366, 7.563, 3.287], [6.485, 7.765, 7.661], [7.524, 5.253, 7.852], [7.139, 8.14, 0.786], [5.229, 3.897, 3.04], [3.914, 2.814, 5.119], [1.28, 2.432, 4.761], [10.27, 0.502, 3.744], [4.062, 5.909, 8.256], [8.712, 3.207, 9.397], [8.871, 8.161, 6.919], [9.849, 6.954, 0.973], [5.655, 0.082, 6.381], [8.177, 0.934, 10.399], [2.865, 10.447, 6.141], [4.238, 1.571, 9.025], [7.872, 9.954, 4.476], [7.609, 10.359, 2.062], [5.514, 3.731, 9.321], [8.704, 1.82, 5.206], [6.87, 3.274, 0.762], [9.012, 1.87, 2.205], [5.259, 9.123, 2.09], [8.096, 5.987, 5.334], [10.081, 4.081, 1.047], [7.888, 4.964, 2.804], [4.137, 8.03, 6.19], [6.568, 1.658, 4.146], [10.149, 5.61, 3.704], [5.209, 5.579, 0.706], [1.089, 7.195, 2.694], [4.797, 7.734, 10.017], [3.205, 3.399, 0.021], [2.273, 4.934, 4.588], [8.152, 0.34, 7.462], [4.349, 0.251, 3.822], [5.481, 0.453, 0.348], [9.766, 6.807, 8.941], [2.564, 9.529, 2.492], [1.008, 8.8, 5.129], [3.179, 7.375, 3.989], [5.186, 5.492, 5.717], [4.325, 1.793, 1.888], [0.973, 2.956, 9.247], [1.231, 7.673, 7.401], [1.521, 2.018, 1.867], [0.293, 9.996, 1.038], [0.085, 0.186, 6.619], [6.216, 9.913, 9.064], [7.699, 5.704, 10.502], [10.442, 1.765, 0.22], [3.148, 10.329, 0.145], [2.372, 3.71, 6.875], [5.823, 8.599, 4.59], [0.854, 10.255, 8.969], [5.787, 6.616, 2.907], [1.361, 5.46, 8.916]], "Si": [[0.717, 6.946, 8.76], [2.408, 3.481, 5.204], [2.514, 7.923, 2.586], [8.561, 6.032, 3.802]], "Ta": [[4.911, 6.899, 4.6], [4.674, 7.667, 8.042]], "Ti": [[8.784, 6.3, 7.006], [8.277, 0.808, 3.593], [7.286, 4.332, 9.351], [5.346, 7.463, 1.047], [0.123, 5.728, 1.892], [4.752, 2.493, 10.566], [4.085, 10.53, 1.919], [1.485, 9.536, 10.42], [1.369, 9.496, 6.653], [7.125, 8.875, 3.173], [4.419, 9.931, 5.426], [1.18, 3.194, 0.472], [10.524, 1.499, 5.423], [4.488, 10.509, 9.402], [7.212, 10.221, 0.11], [0.757, 3.985, 7.758], [4.9, 2.171, 3.639], [7.745, 9.236, 7.88], [0.101, 0.886, 1.941], [7.087, 1.304, 6.201], [6.304, 4.719, 1.94], [8.764, 2.752, 0.61], [8.597, 7.269, 10.461]], "Y": [[1.026, 6.629, 5.084], [3.172, 5.753, 10.409], [4.716, 3.946, 7.187], [9.967, 1.226, 8.696]]}}, "run_times": ["melt and quench on the learned potential PET-MAD-S 1.6 (with VASP's single points, to correct its pressure), 6 runs (98 to 101 atoms): 7,977 to 9,023 s each on 4 vCPUs (AMD EPYC).", "r²SCAN+rVV10 relaxation in VASP, 6 runs (98 to 101 atoms): 485 to 1,483 s each on 16 vCPUs (AMD EPYC, Intel Xeon).", "r²SCAN response to a field in VASP, 4 runs (98 to 101 atoms): 1,050 to 2,161 s each on 16 vCPUs (AMD EPYC, Intel Xeon).", "r²SCAN+rVV10 force constants in VASP, 4 runs (98 to 101 atoms): 631 to 1,044 s each on 16 vCPUs (AMD EPYC, Intel Xeon).", "r²SCAN+rVV10 elastic constants in VASP, 6 runs (98 to 101 atoms): 964 to 1,559 s each on 16 vCPUs (AMD EPYC, Intel Xeon).", "HSE06 levels in VASP, 4 runs (98 to 101 atoms): 218 to 431 s each on 16 vCPUs (AMD EPYC, Intel Xeon).", "r²SCAN optical spectrum in VASP, 4 runs (98 to 101 atoms): 682 to 736 s each on 16 vCPUs (AMD EPYC)."]}